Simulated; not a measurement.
{"formula": "Tl2(C2H2O4)(C2O4)", "space_group": "P2_1/c", "property": "band gap under pressure", "method": {"name": "r²SCAN+rVV10, from cells of slightly less and more volume with the shape and atoms relaxed, at 0 K", "program": "dft", "known_error": "In our tests of r²SCAN on nine mostly stiff crystals without moments, the gap's dE/d ln V was on average 1.0 eV from the measured one and its dE/dP 7 meV per GPa, though a soft crystal's error per GPa can be many times that."}, "notes": ["The slopes leave out spin–orbit coupling, which can change them.", "The remaining notes are on the crystal's structure and ground state.", "The gap in r²SCAN+rVV10 is typically 20 to 30% too narrow, by our tests."], "caution": "Some of these results are doubtful; see the notes after them.", "structure": {"cell": {"a": 10.292, "b": 6.253, "c": 6.119, "beta": 94.35}, "sites": [["Tl", "4e", 0.1979, 0.0443, 0.4504], ["H", "4e", 0.2989, 0.571, 0.4359], ["C", "4e", 0.0567, 0.5493, 0.4406], ["C", "4e", 0.4907, 0.5881, 0.4114], ["O", "4e", 0.0306, 0.6816, 0.2915], ["O", "4e", 0.1697, 0.0157, 0.0063], ["O", "4e", 0.371, 0.65, 0.3614], ["O", "4e", 0.4173, 0.164, 0.1749]], "relaxed_in": "r²SCAN+rVV10", "starting_structure": "a calculated one from the Materials Project"}, "values": {"gap_slope_with_pressure_meV_per_GPa": -42.3, "gap_slope_with_log_volume_eV": 1.17, "least_direct_gap_slope_with_log_volume_eV": 0.75, "hydrostatic_bulk_modulus_GPa": 27.6}, "ground_state": {"method": "r²SCAN+rVV10", "program": "dft", "energy_above_hull_meV_per_atom": 81, "band_gap_eV": 3.11, "band_gap_with_spin_orbit_eV": 3.09, "magnetic_order": "none"}, "notes_on_the_results": {"notes": ["With 2% less and more volume (steps of 0.02 in ln V), and the shape and atoms relaxed, the pressure changes by +0.59 and −0.51 GPa, which is a bulk modulus of 27.6 GPa. Each 1% of volume changes a by 0.15%, b by 0.41% and c by 0.44%, and the angles too.", "The r²SCAN+rVV10 gap changes by −24 meV when squeezed and by +23 meV when stretched, so dE/d ln V is 1.17 eV and dE/dP is −42.3 meV per GPa.", "The least direct gap changes by −15 meV when squeezed and by +14 meV when stretched, so its dE/d ln V is 0.75 eV and its dE/dP is −27.0 meV per GPa.", "A slope of under 1 eV in the volume is within the method's error, so even its sign is unsure."]}, "run_times": {"this_property": ["r²SCAN+rVV10 relaxation in a fixed cell, 9 runs (32 atoms, 96 k-points): from 8 s (1 step) to 50 s (9 steps) on 16 vCPUs, summing to 4.4 min.", "r²SCAN+rVV10 single point with band energies, 3 runs (32 atoms, 24 k-points, bands at 46 k-points): 7 to 16 s each on 16 vCPUs, summing to 36 s.", "Together these used 81 vCPU-minutes."]}}